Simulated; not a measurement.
{"formula": "HgTaSe2", "space_group": "P-6m2", "property": "relaxed structure and formation energy", "method": {"name": "r²SCAN+rVV10", "program": "our DFT code"}, "notes": ["A learned potential took the relaxation's first steps, and DFT finished it. No distortion of lower symmetry was looked for, except any that an order of spins or orbitals brings, so the crystal may be unstable against one.", "The values with spin–orbit coupling rest on a further run, with no atom moved and the spins started along c. All the others leave it out. In our tests on six compounds, our DFT code and VASP differed by 0.01 eV per atom on average in the coupling's effect on the formation energy.", "The hull is built from a list of measured and predicted phases of these elements, in the same method. Most of those were relaxed by a learned potential and then loosely by DFT, which in a few left the potential's cell as it was.", "In our tests the cohesive energies of 22 transition metals missed by 0.4 eV per atom on average, and a compound carries its elements' errors in proportion.", "The states at the Fermi level are averaged over about 0.1 eV.", "Our list of phases has no other structure of this formula, so none was compared.", "The magnetic orders were compared without spin–orbit coupling, which is strong on Ta, and can change which is lowest."], "caution": "Some of these results are doubtful; see the notes after them.", "values": {"formation_energy_eV_per_atom": -0.647, "energy_above_hull_meV_per_atom": 57, "cohesive_energy_eV_per_atom": 4.27, "band_gap_eV": 0.0, "states_at_fermi_level_per_eV_per_atom": 0.52, "unenhanced_sommerfeld_coefficient_mJ_per_K2_per_mol_of_atoms": 1.22, "density_g_per_cm3": 8.88, "volume_Å3_per_atom": 25.22, "magnetic_order": "ferromagnetic", "kind_of_order_is_decided_in_this_method": false, "net_moment_μB_per_formula_unit": 0.75, "formation_energy_with_spin_orbit_eV_per_atom": -0.631, "band_gap_with_spin_orbit_eV": 0.0, "states_at_fermi_level_with_spin_orbit_per_eV_per_atom": 0.57, "dimensions_of_bonding": 3, "is_polar": false, "nearest_neighbours_Å": {"Ta–Se": 2.59, "Hg–Se": 3.31}, "neighbours": {"Hg": "2 Se at 3.31 Å and 6 Hg at 3.42 Å", "Ta": "6 Se at 2.59 Å and 6 Ta at 3.42 Å [TaSe₆ trigonal prism]", "Se": "3 Ta at 2.59 Å and 1 Hg at 3.31 Å"}, "lowest_mixture_of_other_formulas": [{"formula": "TaSe2", "space_group": "P6_3/mmc", "share_of_atoms": 0.75, "formation_energy_eV_per_atom": -0.938, "structure_is_from": "the Materials Project"}, {"formula": "Hg", "share_of_atoms": 0.25}], "energy_above_that_mixture_meV_per_atom": 57}, "structure": {"cell": {"a": 3.42, "c": 9.962}, "sites": [["Hg", "1a", 0, 0, 0], ["Ta", "1d", "1/3", "2/3", 0.5], ["Se", "2g", 0, 0, 0.3319]], "relaxed_in": "r²SCAN+rVV10", "before_relaxation": {"source": "a calculated one, made by putting other elements into a structure from the Materials Project or the Crystallography Open Database and relaxing it with the learned potential PET-OMat", "space_group": "P-6m2", "cell": {"a": 3.474, "c": 10.653}, "sites": [["Hg", "1a", 0, 0, 0], ["Ta", "1d", "1/3", "2/3", 0.5], ["Se", "2g", 0, 0, 0.3429]]}}, "notes_on_the_results": {"notes": ["Through its 6 Se, Ta shares edges with 6 Ta. That count leaves out Hg.", "The crystal's strongest bonds, judged by their lengths, formed layers before its relaxation, and now form a three-dimensional network. A bond that joins them, Hg–Se, has shortened from 3.65 to 3.31 Å.", "The formation energy is relative to solid Hg, bcc Ta and trigonal Se.", "The magnetic order is undecided, since the lowest states are too close to rank with confidence. DFT often gives a metal weak moments that the real one lacks, so this one's may not be real."], "on_the_method": {"known_error": "On compounds with a large volume per atom in our tests, it missed measured formation enthalpies by 0.06 eV per atom and volumes by 1.7% on average. Its competing phases and elements may have used any of our builds. Put on one zero, their energies agreed within 0.13 meV per atom in nine of ten, but about one magnetic run in fifty ended in another state."}}, "run_times": {"relaxation_and_ground_state": ["Our DFT code, r²SCAN+rVV10 single point, 12 runs: from 8 s (4 atoms, 400 k-points, light settings) to 40 s (8 atoms, 200 k-points, spin-polarised, light settings) on 4 vCPUs (Intel Xeon), summing to 4.4 min.", "Our DFT code, r²SCAN+rVV10 relaxation, 4 runs (spin-polarised): from 25 s (4 atoms, 484 k-points, 6 steps) to 80 s (8 atoms, 1,444 k-points, 6 steps) on 16 vCPUs (Intel Xeon), summing to 3.4 min.", "Our DFT code, r²SCAN+rVV10 single point with band energies (4 atoms, 2,888 k-points, bands at 184 k-points, spin-polarised): 41 s on 16 vCPUs (Intel Xeon).", "Our DFT code, r²SCAN+rVV10 single point with density of states (4 atoms, 1,734 k-points, spin-polarised): 15 s on 16 vCPUs (Intel Xeon).", "Our DFT code, r²SCAN+rVV10+SOC single point with density of states (4 atoms, 1,734 k-points): 47 s on 16 vCPUs (Intel Xeon).", "Together these used 99 vCPU-minutes."]}}